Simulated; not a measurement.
{"formula": "TlRe3Se4Cl2", "space_group": "P-1", "property": "point defect", "of": {"defect": "Se vacancy", "site": ["Se", "2i", 0.4557, 0.8555, 0.8978]}, "method": {"name": "HSE06 supercell at one k-point, with the atoms held where r²SCAN+rVV10 left them after a search in PBEsol, and corrected for its size", "program": "VASP 6.6.1, with our DFT code for the band gap and the permittivities, and pydefect 0.10.1 for the correction", "known_error": "Seven anion vacancies' levels were 0.5 eV from measured ones on average."}, "notes": ["Charges from +2 to −2 were calculated, in a supercell of 60 atoms whose images lie 11.7 Å apart. There, at one mean-value k-point, away from Γ, VASP relaxed twelve defect structures with PBEsol, and then, with r²SCAN+rVV10, the best at each charge that the defect held. A relaxation stops, often at its first step in the second functional, once it is predicted to gain under 4 meV more in the first or 8 meV in the second, and that gain is counted. One that runs out of steps may have up to 50 meV left. The size correction (after Kumagai and Oba) uses a static permittivity of 10.9 to 14.0 by axis. Of three sites it is on the one that is lowest at a charge of 0, by 0.21 and 0.65 eV in PBEsol. Its other charges were started only there, and on another site its levels may differ. Of the four sites that Se has, only three were calculated.", "The remaining notes are on the crystal's structure and ground state.", "The gap in r²SCAN+rVV10 is typically 20 to 30% too narrow, by our tests."], "structure": {"cell": {"a": 6.592, "b": 8.764, "c": 8.842, "alpha": 84.94, "beta": 82.5, "gamma": 68.87}, "sites": [["Tl", "2i", 0.2012, 0.1311, 0.4672], ["Re", "2i", 0.2757, 0.4204, 0.0244], ["Re", "2i", 0.3221, 0.6839, 0.1047], ["Re", "2i", 0.4068, 0.6032, 0.8158], ["Se", "2i", 0.0209, 0.7152, 0.942], ["Se", "2i", 0.2002, 0.4967, 0.3006], ["Se", "2i", 0.3628, 0.3423, 0.7505], ["Se", "2i", 0.4557, 0.8555, 0.8978], ["Cl", "2i", 0.0848, 0.9218, 0.2414], ["Cl", "2i", 0.2872, 0.7412, 0.5758]], "relaxed_in": "r²SCAN+rVV10", "starting_structure": "a calculated one from the Materials Project"}, "values": {"host_band_gap_eV": 2.19, "stable_charges": [1, 0], "transition_levels": [{"charges": "+1/0", "above_valence_band_eV": 0.49, "below_conduction_band_eV": 1.69}]}, "ground_state": {"method": "r²SCAN+rVV10", "program": "our DFT code", "energy_above_hull_meV_per_atom": 0, "magnetic_order": "none"}, "notes_on_the_results": {"notes": ["VASP then ran HSE06 on three of the defect's structures and on the perfect cell, with the atoms held. Those are the states that were stable in r²SCAN or might become so, and the hybrid hasn't tested any other charge. The valence-band top is the perfect cell's highest level, moved by r²SCAN's step from its k-point to the true top, and the gap of 2.2 eV is HSE06's by our DFT code. These values leave out spin–orbit coupling, which narrows the ground state's gap by 0.09 eV.", "As the Fermi level rises through the gap, the defect's charge goes from +1 to 0. (+1/0) lies 0.49 eV above the valence-band top and 1.69 eV below the conduction-band bottom. No negative state was found to be stable in the gap.", "Counting from the valence-band top, the study from r²SCAN+rVV10's energies, in the same gap, has (+1/0) at 0.42 eV.", "At a charge of 0, its 3 nearest Re (at first 2.53 Å away) move by under 0.05 Å on average. At a charge of +1, with one unpaired electron and 54% of the atoms' spin on three Re, its 3 nearest Re (at first 2.53 Å away) move about 0.05 Å outwards."]}, "run_times": {"this_property": ["Our DFT code, r²SCAN single point (20 atoms, 24 k-points): 24 s on 4 vCPUs (AMD EPYC).", "Our DFT code, r²SCAN single point (20 atoms, 90 k-points): 25 s on 16 vCPUs (AMD EPYC).", "Our DFT code, r²SCAN single point with band energies, 3 runs (20 atoms, 24 k-points): from 10 s (bands at 15 k-points) to 29 s (bands at 118 k-points) on 16 vCPUs, summing to 65 s.", "Our DFT code, r²SCAN single point with band energies (20 atoms, 48 k-points, bands at 4 k-points): 46 s on 4 vCPUs (Intel Xeon 6975P-C).", "Our DFT code, HSE06 single point with band energies (20 atoms, 24 k-points, bands at 5 k-points): 5.7 min on 32 vCPUs (AMD EPYC).", "Our DFT code, r²SCAN DFPT Γ-point phonons, permittivity and Born charges with their ground state (20 atoms, 36 k-points, further k-points of its own for the field's response): 8 s on one H100 GPU.", "pydefect, finite-size charge corrections, 12 runs: 2 to 3 s each on 4 vCPUs (AMD EPYC), summing to 28 s.", "Its runs, timed or not, include those on the perfect crystal, and the semilocal search for the defect's structures."]}}